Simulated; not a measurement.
{"formula": "Am2ZrTiO6", "space_group": "I4/m", "property": "plasma frequency and Fermi velocity", "method": {"name": "r²SCAN+U (U = 1.4 eV on Ti)", "program": "The DFT code and BoltzTraP2 26.3.1", "known_error": "In our tests on 28 metals, its plasma frequencies missed the measured ones by 13% in the median and were mostly too high, most of all in the magnets Fe and FeSn, at 1.7 and 2.6 times the measured."}, "notes": ["BoltzTraP2 interpolated the bands from 1596 irreducible k-points. The sums over the Fermi surface are at 300 K, without spin–orbit coupling. The plasma frequency is Drude's, unscreened. All electrons are taken to have one mean free path λ, which isn't calculated. Correlations that make electrons heavier are left out.", "In reality an actinide's 5f bands are much changed by spin–orbit coupling and by correlation, which are left out, so these figures are only a rough guide wherever those bands reach the Fermi level.", "These figures depend on the U, and this method can leave a real Mott insulator metallic.", "These are the figures of the magnetic order that is given, and can change much with that order.", "The remaining notes are on the crystal's structure and ground state.", "Nearly all the compounds of Am from which the hull is built are copies of like elements' compounds, so a missing competing phase is likelier than usual.", "A partly filled 5f shell has several states in r²SCAN, and a calculation can end in one that is up to 0.1 eV per atom above the lowest, with another gap and another ranking of the magnetic orders. In our tests against measurement, r²SCAN bound trivalent americium too weakly, by about 0.8 eV for each Am atom, and tetravalent by 0.4. So it can make americium divalent where it really isn't.", "The ground state's moments on americium are the spins alone, without the orbital moments that spin–orbit coupling brings. In trivalent americium, the usual kind, the orbital moment cancels the spin, so americium may really have no moment.", "r²SCAN puts the filled 5f levels of americium too high and the empty ones too low, which can close a gap, and then makes its magnetic order unreliable.", "r²SCAN+U can choose the wrong magnetic order, or give one to a crystal that really has none."], "caution": "Some of these results are doubtful; see the notes after them.", "values": {"plasma_frequency_eV": 0.25, "rms_fermi_velocity_1e5_m_per_s": 0.92, "resistivity_times_mean_free_path_1e-16_ohm_m2": 902, "lowest_plasma_frequency_eV": 0.22, "highest_plasma_frequency_eV": 0.26, "resistivity_times_mean_free_path_along_best_axis_1e-16_ohm_m2": 836, "resistivity_times_mean_free_path_along_worst_axis_1e-16_ohm_m2": null, "spin_polarisation_of_current_percent": 100}, "structure": {"cell": {"a": 5.618, "c": 8.156}, "sites": [["Am", "4d", 0, 0.5, 0.25], ["Zr", "2a", 0, 0, 0], ["Ti", "2b", 0, 0, 0.5], ["O", "4e", 0, 0, 0.256], ["O", "8h", 0.1992, 0.3145, 0]], "relaxed_in": "r²SCAN+U (U = 1.4 eV on Ti)", "starting_structure": "a guess, made by putting other elements into another crystal's structure, with its cell estimated from like compounds, by learned potentials and a fit to DFT's volumes"}, "ground_state": {"method": "r²SCAN+U", "program": "dft", "energy_above_hull_meV_per_atom": 27, "magnetic_order": "ferromagnetic", "kind_of_order_is_decided_in_this_method": false}, "notes_on_the_results": {"notes": ["The plasma frequency is 0.26 eV in the ab plane and 0.22 along c, with a root mean square of 0.25.", "The resistivity times λ is 836 × 10⁻¹⁶ Ω m² in the ab plane and 1100 along c, with a harmonic mean of 902. A product of over 999 isn't given as a value, since it is only rough, and the k-mesh's noise can make it far too low.", "The mean plasma frequency is 0.25 eV for the majority spin and 0.00 eV for the minority spin, which add in squares. In these sums the two spins have 0.04 and 0.00 states per eV and atom. With one relaxation time, the current's spin polarisation is 100%, in favour of the majority spin.", "In this method it has few carriers, whose number rests on a slight overlap of the bands, so these figures are only rough.", "The remaining notes are on the crystal's structure and ground state.", "The magnetic order is undecided, since the lowest states are too close to rank with confidence.", "The gap depends on the order: in r²SCAN+U and on the same k-points, another state, with opposed spins and no net moment, has a gap of 0.21 eV.", "The crystal comes out as a metal with its U, which suits insulators: a U favours moments, and an order of charges or orbitals that would open a gap can be missed.", "Spin–orbit coupling takes the ground state's density of states at the Fermi level from 0.08 to 0.22 per eV per atom."]}, "run_times": {"this_property": ["r²SCAN+U single point with band energies, 8 runs (10 atoms, 864 k-points, spin-polarised): from 42 s (bands at 320 k-points) to 82 s (bands at 798 k-points) on 16 vCPUs (Intel Xeon), summing to 7.3 min.", "BoltzTraP2, band interpolation and Boltzmann transport, 4 runs (10 atoms, 16 bands): from 5 s (87 irreducible k-points) to 21 s (1,596 irreducible k-points) on 4 vCPUs (AMD EPYC), summing to 39 s.", "Together these used 2.0 vCPU-hours."]}}